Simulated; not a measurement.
{"formula": "Ba2NiReO6", "space_group": "Fm-3m", "property": "band gap", "method": {"name": "HSE06, without phonons or spin–orbit coupling", "program": "dft", "known_error": "In our tests on 44 magnetic insulators of 3d metals, HSE06 missed the measured gap, mostly an edge of absorption, by 0.7 eV on average, and was usually too wide."}, "notes": ["Those differ slightly, which adds to the error of any difference between the runs, and can by itself fail a check.", "The least direct gap is taken within one spin.", "HSE06's band edges were sought on its k-mesh, at points where the ground state's bands lie at or near their edges, and where its own levels pointed to a narrower gap. So a place that symmetry doesn't fix is usually taken from those bands, and is only rough.", "HSE06 with spin–orbit coupling isn't set up here for magnets.", "Spin–orbit coupling, which is left out, may change this gap.", "An atomic sphere holds only a third to three quarters of a 4d or 5d ion's spin.", "Coordinates of k are in the reciprocal axes of the conventional cell.", "The remaining notes are on the crystal's structure and ground state.", "The magnetic orders were compared without spin–orbit coupling, which is strong on Re, and can change which is lowest.", "r²SCAN+U can choose the wrong magnetic order, or give one to a crystal that really has none."], "caution": "Some of these results are doubtful; see the notes after them.", "structure": {"cell": {"a": 8.061}, "sites": [["Ba", "8c", 0.25, 0.25, 0.25], ["Ni", "4a", 0, 0, 0], ["Re", "4b", 0.5, 0.5, 0.5], ["O", "24e", 0.2611, 0, 0]], "relaxed_in": "r²SCAN+U (U = 2.4 eV on Ni)", "starting_structure": "a calculated one from the Materials Project"}, "values": {"band_gap_eV": 1.32, "gap_type": "indirect, but nearly direct", "valence_top_at": "near k = (0.8, 0.4, 0)", "conduction_bottom_at": "near k = (0.53, 0.27, 0.27)", "least_direct_gap_eV": 1.34, "least_direct_gap_at": "near k = (0.53, 0.27, 0.27)", "band_gap_with_spin_orbit_eV": null, "sizes_of_the_largest_moments_within_atomic_spheres_μB": {"Ni": 1.76, "Re": 0.47}}, "measured": ["Measured on Ba2NiReO6 (six-layer hexagonal, P3m1): ordered moment 1.6 μB (for Ni, along c, neutron powder diffraction)."], "ground_state": {"method": "r²SCAN+U", "program": "dft", "energy_above_hull_meV_per_atom": 29, "band_gap_eV": 0.0, "band_gap_with_spin_orbit_eV": 0.0, "magnetic_order": "ferromagnetic"}, "notes_on_the_results": {"notes": ["Both edges belong to the majority spin.", "HSE06's state is the lower of two that were found with the d or f orbitals filled differently, by 30 meV per atom.", "HSE06 can hold up moments and open a false gap in a compound of a 4d or 5d metal that is really a metal, as many ruthenates and molybdates are.", "The structure was relaxed as a metal's, since r²SCAN+U leaves it no gap.", "The remaining notes are on the crystal's structure and ground state.", "The lowest calculated mixture of competing phases rests on the fitted energy of Ni, with which that metal's compounds are usually off by 0.1 eV for each of its atoms, and seldom by over 0.3. Alloys and other metal-rich compounds of Ni are left out in r²SCAN+U, and one of them might lower the mixture.", "The Re ions lie on a symmetry axis and, by a rough count from the net moment, may have their d level partly filled. Uniform strains that split it led to no clearly lower state, but no run started from a Jahn–Teller distortion that alternates from ion to ion. So r²SCAN+U could have missed a gap that needs such a distortion, or an order of the orbitals or charges.", "The crystal comes out as a metal with its U, which suits insulators: a U favours moments, and an order of charges or orbitals that would open a gap can be missed.", "Spin–orbit coupling takes the ground state's density of states at the Fermi level from 0.49 to 0.32 per eV per atom."]}, "run_times": {"this_property": ["HSE06 single point with band energies, 3 runs (10 atoms, 5×5×5 k-mesh, spin-polarised): from 2.8 min (bands at 7 k-points) to 4.8 min (bands at 14 k-points) on 16 vCPUs (AMD EPYC), summing to 11 min.", "PBEsol+U single point, 3 runs (10 atoms, 3×3×3 k-mesh, spin-polarised): 4 to 7 s each on 4 vCPUs (AMD EPYC), summing to 18 s.", "PBEsol+U search for the lowest filling of the orbitals (10 atoms, 3×3×3 k-mesh, spin-polarised, light settings): 61 s on 4 vCPUs (AMD EPYC).", "PBEsol+U single point (10 atoms, 3×3×3 k-mesh, spin-polarised): 8 s on 4 vCPUs (AMD EPYC).", "Together these used 3.1 vCPU-hours."]}}